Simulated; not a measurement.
{"formula": "Y4Ga2Si5", "space_group": "P2/m", "property": "electric field gradients and quadrupole couplings", "method": {"name": "r²SCAN", "program": "dft", "known_error": "In our tests on 74 crystals, 83 quadrupole couplings of various elements lay typically 10% from the measured ones, and within 25% four times in five, though small ones can be far off."}, "notes": ["The gradients are for atoms at rest. Vzz is the tensor's principal value of largest size. A coupling is the size of eQVzz/h, for the isotope's tabulated quadrupole moment Q (Stone, IAEA, INDC(NDS)-0833, 2021). A site's number counts its element's sites in the structure's order."], "caution": "Some of these results are doubtful; see the notes after them.", "values": {"sites": {"Y1": {"Vzz_1e21_V_per_m2": -2.99, "asymmetry": 0.81}, "Y2": {"Vzz_1e21_V_per_m2": -1.79, "asymmetry": 0.07}, "Ga": {"Vzz_1e21_V_per_m2": 1.78, "asymmetry": 0.29, "Vzz_axis": "at 85° to its shortest bond (to Ga)", "isotope": "69Ga", "quadrupole_coupling_size_MHz": 7.36, "highest_NQR_line_MHz": 3.73}, "Si1": {"Vzz_1e21_V_per_m2": 7.62, "asymmetry": 0.87}, "Si2": {"Vzz_1e21_V_per_m2": 3.5, "asymmetry": 0.77}, "Si3": {"Vzz_1e21_V_per_m2": -2.25, "asymmetry": 0.55}}}, "structure": {"cell": {"a": 6.756, "b": 4.184, "c": 7.842, "beta": 90.74}, "sites": [["Y", "2m", 0.2479, 0, 0.3769], ["Y", "2m", 0.2607, 0, 0.8709], ["Ga", "2n", 0.4123, 0.5, 0.6308], ["Si", "1b", 0, 0.5, 0], ["Si", "2n", 0.0567, 0.5, 0.6507], ["Si", "2n", 0.3843, 0.5, 0.1147]], "relaxed_in": "r²SCAN", "starting_structure": "a guess, made by putting other elements into a known structure and scaling its cell"}, "ground_state": {"method": "r²SCAN", "program": "dft", "energy_above_hull_meV_per_atom": 39, "magnetic_order": "none"}, "notes_on_the_results": {"notes": ["By Löwdin's projections, Ga's p orbital along the axis of Vzz holds 0.76 electrons, and the two across it 0.86 each on average. These counts move charge from anions to cations, so they compare only between sites with like neighbours, and to about 0.03 electron. In our tests an imbalance of under 0.2 electron followed the gradient poorly.", "At Y1, Y2, Si1, Si2 and Si3, a coarser mesh of k-points may change the gradient by up to a quarter, or by 0.04 × 10²¹ V/m² where it is small.", "Where the asymmetry is near 1, Vzz's sign and axis say little."]}, "run_times": {"this_property": ["r²SCAN single point with electric field gradients, 2 runs (11 atoms): 9 s (384 k-points) and 15 s (800 k-points) on 16 vCPUs (AMD EPYC).", "r²SCAN single point (11 atoms, 384 k-points): 13 s on 16 vCPUs (AMD EPYC).", "Together these used 9.9 vCPU-minutes."]}}